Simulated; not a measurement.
{"formula": "Zr3CoIr2ZnAl2", "space_group": "Amm2", "property": "electric field gradients and quadrupole couplings", "method": {"name": "r²SCAN", "program": "dft", "known_error": "These runs use the DFT code's usual PAW data, as the ground state did."}, "notes": ["The gradients are for atoms at rest. Vzz is the tensor's principal value of largest size. A coupling is the size of eQVzz/h, for the isotope's tabulated quadrupole moment Q (Stone, IAEA, INDC(NDS)-0833, 2021). A site's number counts its element's sites in the structure's order.", "Spin–orbit coupling is left out, which can move the gradients at and beside Ir. In our tests it moved some heavy elements' by next to nothing, and Bi's in Bi₂Se₃ by over half.", "The remaining notes are on the crystal's structure and ground state.", "r²SCAN puts the magnetic metals Cr, Fe and Co too low in energy beside many of their compounds, so one that has been made can seem unstable, most of all where that element is among its competing phases.", "r²SCAN can give a metal moments that are too large, or that the real one lacks, and can choose the wrong order."], "caution": "Some of these results are doubtful; see the notes after them.", "structure": {"cell": {"a": 3.356, "b": 12.386, "c": 7.216}, "sites": [["Zr", "2a", 0, 0, 0], ["Zr", "4d", 0, 0.196, 0.3926], ["Co", "2a", 0, 0, 0.5969], ["Ir", "4e", 0.5, 0.1698, 0.0897], ["Zn", "2b", 0.5, 0, 0.3378], ["Al", "4e", 0.5, 0.1252, 0.7221]], "relaxed_in": "r²SCAN", "starting_structure": "a calculated one from the Open Quantum Materials Database"}, "values": {"sites": {"Zr1": {"Vzz_1e21_V_per_m2": 4.82, "asymmetry": 0.05, "isotope": "91Zr", "quadrupole_coupling_size_MHz": 20.5, "highest_NQR_line_MHz": 6.15}, "Zr2": {"Vzz_1e21_V_per_m2": 4.65, "asymmetry": 0.1, "isotope": "91Zr", "quadrupole_coupling_size_MHz": 19.8, "highest_NQR_line_MHz": 5.93}, "Co": {"Vzz_1e21_V_per_m2": 9.77, "asymmetry": 0.03, "isotope": "59Co", "quadrupole_coupling_size_MHz": 99.2, "highest_NQR_line_MHz": 21.3}, "Ir": {"Vzz_1e21_V_per_m2": 38.2, "asymmetry": 0.14, "Vzz_axis": "along a", "isotope": "191Ir", "quadrupole_coupling_size_MHz": 753, "highest_NQR_line_MHz": 378}, "Zn": {"Vzz_1e21_V_per_m2": 1.57, "asymmetry": 0.55, "isotope": "67Zn", "quadrupole_coupling_size_MHz": 4.63, "highest_NQR_line_MHz": 1.32}, "Al": {"Vzz_1e21_V_per_m2": 0.78, "asymmetry": 0.24, "isotope": "27Al", "quadrupole_coupling_size_MHz": 2.75, "highest_NQR_line_MHz": 0.816}}}, "ground_state": {"method": "r²SCAN", "program": "dft", "energy_above_hull_meV_per_atom": 63, "magnetic_order": "antiferromagnetic", "kind_of_order_is_decided_in_this_method": false}, "notes_on_the_results": {"notes": ["By Löwdin's projections in the DFT code, Ir's d orbitals hold 8.06 electrons, and dxy + dx²−y² − (dxz + dyz)/2 − dz² is +0.04, with z along the axis of Vzz. These counts move charge from anions to cations, so they compare only between sites with like neighbours, and to about 0.03 electron. A positive imbalance makes Vzz more positive, but uneven p orbitals, which aren't counted, often outweigh it.", "The gradient at Ir is less sure than the known error says.", "At Zr1, Zr2, Co, Zn and Al, a coarser mesh of k-points may change the gradient by up to a quarter, or by 0.04 × 10²¹ V/m² where it is small.", "The gradients are those of the magnetic state, whose order, uneven filling of the orbitals or slight distortion can give a site a gradient or an asymmetry that the structure's symmetry forbids. Where it makes a site's atoms differ, the largest is given. Vzz runs from +0.74 to +0.78 at Al. An NQR line leaves out the hyperfine field of that order, which would split it.", "The remaining notes are on the crystal's structure and ground state.", "The magnetic order is undecided, since the lowest states are too close to rank with confidence."]}, "run_times": {"this_property": ["r²SCAN single point with electric field gradients (18 atoms, 616 k-points, spin-polarised): 6.9 min on 16 vCPUs (Intel Xeon).", "r²SCAN single point with electric field gradients on a coarser k-mesh as a check (18 atoms, 300 k-points, spin-polarised): 2.3 min on 16 vCPUs (Intel Xeon).", "r²SCAN single point (18 atoms, 312 k-points, spin-polarised): 3.9 min on 16 vCPUs (AMD EPYC).", "Together these used 3.5 vCPU-hours."]}}